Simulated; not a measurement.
{"film": "amorphous Ga₂O₃", "defect": "one added H", "series": "Added H atoms in amorphous Ga₂O₃, from site to site", "method": "Plane-wave PAW DFT in our DFT code, at the one k-point (¼, ¼, ¼) and at the film's own fixed lattice. r²SCAN found the structures, with the middle of a smooth cutoff at 330 eV in the searches and then at 540 eV. HSE06, DD-PBE0 and HISS are single points at those structures, at 510 eV. DD-PBE0 has 1/ε∞ = 0.307 of exact exchange, by the film's calculated ε∞, and HISS is a double range-separated hybrid. An even number of electrons was relaxed without spin, and then tested for a lower magnetic state in r²SCAN, but in the hybrids only at saddles with a narrow gap. \"HSE06, relaxed\" is no single point, but has each structure converged again in HSE06. At each charge DFT relaxed starting structures about the site, and for a full shell that stayed there a learned potential proposed more. The lowest form at the site was taken, which needn't be the lowest in the cell. Where hops were searched, it then settled, step by step, into any lower minimum that it reaches with its electrons kept, either over less than 0.2 eV or, if that minimum is no hop away, by a way no higher than its lowest hop. Values are for the settled form unless they say otherwise. H was searched throughout one sphere, of radius 3.5 Å about an O, so its forms lie at different places. At +1 it's a hydroxyl. At −1 it was searched as H⁻ on metal, and separately as a hydroxyl beside two electrons that metals trap within 4.2 Å of the H, and a level takes the lower of those in each method unless it says otherwise. That second search mostly began by drawing two metals together as the O between them made way. It had no learned potential, hops or settling, so how fast its form arises is unknown, and charge 0 wasn't started from it. A formation energy has the Fermi level at the conduction edge, counts O from ½O₂ and H from ½H₂ at rest, and has Kumagai and Oba's correction for a charge's images. A level (q/q′) is the Fermi level at which those charges tie. Levels are counted from the same method's conduction edge in the perfect cell, with its atoms at rest, so a negative one is in the gap and a positive one in the band. That edge is at Γ, from a 2×2×2 mesh. Electrons that spread over more than a quarter of the atoms are the band's, and give no value. Atoms' shares and charges, lengths and harmonic wavenumbers are r²SCAN's. A free energy adds the ideal gas and three modes for each atom that comes or goes, and no other change in the film's vibrations or edges. To see whether the glass itself had relaxed, each full shell's form was undone, with any missing O put back in the best of up to 25 holes. A form one hop away wasn't, and may include such a gain. It's the end of one of the lowest few hops, and others may end lower. In, Ga and Zn count as bonded to O within 2.65, 2.35 and 2.5 Å, and to H within 2.45, 2.2 and 2.25. A bond to O is broken or made if it passes that by 0.15 Å on both sides. Coordinates are in Å from the O, the vacant site, the H or the middle of two H.", "film's_making": "The film is modelled by 8 cubic, periodic and stoichiometric cells of 180 atoms, with no surface and no hydrogen of their own. A learned potential cooled each from a melt, at 10 K/ps from 1,900 to 700 K, at no pressure. r²SCAN relaxed the cells to zero pressure, though a cube keeps a shear stress of about 1 GPa, and aged them: it put a vacancy (neutral, and +2) or a proton at each O, or a hydride beside each metal atom, relaxed, undid that and relaxed again, and kept any form that was over 0.04 eV lower with no O–O or metal–metal bond. A wider search can still find lower ones. A sputtered or ALD film isn't made so, and its structure may differ.", "known_errors": "At 34 sites r²SCAN's search was repeated with twice the effort and another seed. Of their 60 forms, 49 kept their energy within 0.05 eV. Seven came out lower, by up to 0.4 eV (about 30% of r²SCAN's gap), and four higher, by up to 0.75. Forms in five compositions were relaxed again in cells eight times as large, in r²SCAN at the lower cutoff and with no new search. Some bare vacancies then gave their electrons to the band, and fell by 0.4 to 1.5 eV (30% of r²SCAN's gap or more), so the small cell can hold forms that a film wouldn't. They were all three neutral ones whose filled level lay within 0.3 eV of the conduction edge, three of 13 from there to 0.7, and seven of nine at +1 within 0.6, but none of 13 deeper forms. With electrons kept at the defect, 39 levels moved by 0.05 eV (root mean square; 4% of that gap), and 81 formation energies by 0.06, but 20 others, in which more than five atoms move over 0.5 Å, by 0.18 (15%). At the same structures, 16 r²SCAN levels differed in VASP by 0.04 eV, and 40 formation energies by 0.07 (root mean squares; 3 and 5% of the gap). From each method's conduction edge, 29 levels lay on average 0.57 eV higher in r²SCAN than in the RPA with G₀W₀'s edge, and 0.40 higher in HSE06 (19 and 14% of G₀W₀'s gap). DD-PBE0's and HISS's differed from the RPA's by 2 and 5% of it (root mean squares), though their gaps are 17% wider. Those tests were made before the hydroxyl was searched at −1. With about twice the starts its energy stayed within 0.05 eV at 17 of 24 sites, fell at six, by up to 0.3 eV (about 25% of r²SCAN's gap), and rose at one, by 0.4. A site then also starts from the whole cell's other minima, which lowered about one in eight, by a median of 0.3 eV and up to 1.2. Others may be missed by as much. In cells eight times as large, 20 forms with two electrons trapped beside one H were relaxed again too. Five of the nine whose filled level lay over r²SCAN's conduction edge or within 0.3 eV of it gave them to the band, but none of 11 deeper ones. With their electrons kept, their levels moved by 0.05 eV (root mean square; 3% of r²SCAN's gap). With the hydroxyl, 13 r²SCAN levels differed in VASP by 0.02 eV (2% of the gap), and 11 lay on average 0.57 eV over the RPA's, HSE06's 0.36 over, DD-PBE0's 0.04 under and HISS's 0.06 over (19, 12, 1 and 2% of G₀W₀'s gap). The correction for images puts its whole charge at the H, which by a model of two point charges lowers its level by about 0.02 eV.", "lab_check": "We found no measured thermodynamic level or formation energy of this defect in an amorphous film, so those and their trends with composition are unchecked. r²SCAN and HSE06 make H a shallow donor in crystalline ZnO, In₂O₃ and β-Ga₂O₃, as H or muonium is observed to be, while DD-PBE0 and HISS put its (+1/−1) level 0.3 eV under β-Ga₂O₃'s conduction edge. In dense amorphous InGaZnO₄ each method makes the lowest H⁺ stabler than the lowest H⁻ up to the conduction edge, in all eight cells, and in HSE06 no neutral atom was stable at any of 58 sites, as measured carriers and muons imply. A hydroxyl beside two trapped electrons, which was searched after that check, is stabler than the cell's lowest H⁺ at the edge in one of them in DD-PBE0 and HISS, and in none in r²SCAN or HSE06. With no bar set, H⁻'s filled level there (at the 50 or so sites where it stood out from the valence band) was on average 27% shallower in HSE06 than a measured state that grows with H but may be OH's, and 3 to 6% deeper in HISS and DD-PBE0. Five of hydrogen's harmonic wavenumbers in crystalline ZnO and In₂O₃ were 5.3% from measured ones in r²SCAN (root mean square, with the stretches' anharmonicity taken out), which just misses our bar of 5%. HSE06's gap of amorphous InGaZnO₄ is 21% under measured ones, and DD-PBE0's and HISS's are 8 to 9% over.", "cell": {"atoms": "Ga72 O108", "side_Å": 12.95, "film's_density_g/cm³": 5.26}, "site": "cell 1, site 108, an O that was chosen at random, apart from its cell's others", "cell's_gap_eV": {"r²SCAN": 2.5, "HSE06": 3.66, "DD-PBE0": 4.97, "HISS": 4.72, "HSE06, relaxed": 3.69}, "calculated_static_permittivity_in_the_correction": 11.1, "charges": [{"charge": "+1", "starting_structures": "58, of which 7 went to another place or bonding", "hydrogen_is": "a hydroxyl", "hydrogen": [{"nearest_O_Å": 0.977, "next_O_Å": 1.73, "between_those_O_Å": 2.69, "nearest_O's_metals": "Ga at 1.88 Å (4 O), Ga at 2.08 Å (5 O)", "Bader_charge_e": 0.6}], "from_the_chosen_site_Å": 2.91, "film's_change": {"furthest_move": "O by 0.69 Å", "move_over_0.5_Å": "1 O and 1 Ga", "bonds_broken": "1 Ga–O", "bonds_made": "1 Ga–O"}, "atoms_within_3.5_Å_xyz": "H 0.00 0.00 0.00; O 0.70 0.44 -0.52; O -1.48 -0.52 0.71; Ga 0.03 2.12 -1.02; Ga -1.76 -1.52 -0.85; Ga 2.44 -0.10 0.48; Ga -1.94 1.24 1.44; Ga -0.83 -1.57 2.17; O -0.46 0.61 2.70; O -1.07 2.57 0.44; O -1.59 -0.43 -2.29; O 2.22 -1.74 -0.31; O 0.93 -2.02 2.03; O 2.10 1.13 1.87; O -0.75 -3.06 -0.77; O 1.53 3.05 -0.59", "H's_wavenumbers_cm⁻¹": [3434, 1135, 822], "formation_energy_eV": {"r²SCAN": 0.07, "HSE06": 0.29, "DD-PBE0": 0.8, "HISS": 0.66, "HSE06, relaxed": 0.31}, "of_which_the_images'_correction_in_r²SCAN_eV": 0.12}, {"charge": "0", "searched_without": "any start from the hydroxyl beside trapped electrons, which with one electron may be a form too, and the lowest", "starting_structures": "2, of which 2 gave electrons to the conduction band", "no_form": "r²SCAN found none here, and the hybrids weren't tried."}, {"charge": "−1", "searched_as": "H⁻ on metal", "starting_structures": "45, of which 10 went to another place or bonding and 1 gave electrons to the conduction band", "hydrogen_is": "H on metal", "hydrogen": [{"nearest_O_Å": 2.388, "its_metals": "Ga at 1.52 Å (4 O)", "Bader_charge_e": -0.34}], "from_the_chosen_site_Å": 2.89, "film's_change": {"furthest_move": "O by 0.60 Å", "move_over_0.5_Å": "2 O", "bonds_broken": "1 Ga–O", "bonds_made": "1 Ga–O"}, "atoms_within_3.5_Å_xyz": "H 0.00 0.00 0.00; Ga -1.42 0.15 -0.52; O 2.24 -0.82 0.05; O 1.23 2.06 -0.08; O -1.07 -1.30 -1.92; O -0.89 -0.08 2.53; O -1.77 2.00 0.32; O -2.66 -0.76 0.70; Ga -1.26 1.69 2.03; Ga 1.33 1.79 -1.92; Ga 2.73 0.93 0.75; O 1.37 0.03 -2.73; O -0.54 2.12 -2.15; Ga 0.80 -0.33 3.23; Ga 2.80 -0.70 -1.72; O -3.04 0.45 -1.46; Ga 2.21 -2.26 1.27; O 2.34 0.42 2.54; Ga -0.18 -0.74 -3.41", "H's_wavenumbers_cm⁻¹": [2089, 800, 617], "highest_filled_Kohn–Sham_level_with_over_8%_on_H,_where_near_or_over_the_valence_edge_eV": {"r²SCAN": -1.63, "HSE06": -2.58, "DD-PBE0": -3.81, "HISS": -3.45, "HSE06, relaxed": -2.62}, "formation_energy_eV": {"r²SCAN": 0.51, "HSE06": 0.3, "DD-PBE0": -0.26, "HISS": -0.16, "HSE06, relaxed": 0.28}, "of_which_the_images'_correction_in_r²SCAN_eV": 0.13, "to_add_for_a_free_energy_eV": {"for its H, against 0.05 bar of H₂": {"100 °C": 0.33}}}, {"charge": "−1", "searched_as": "a hydroxyl beside two trapped electrons", "starting_structures": "86, of which 23 went to another place or bonding, 3 gave electrons to the conduction band and 1 trapped their charge elsewhere in the film", "hydrogen_is": "a hydroxyl", "hydrogen": [{"nearest_O_Å": 0.978, "next_O_Å": 1.67, "between_those_O_Å": 2.62, "nearest_O's_metals": "Ga at 1.78 Å (4 O)", "Bader_charge_e": 0.62}], "trapped_electrons": {"of_the_highest_filled_level": "Ga with 3 O has 21% (and gains 0.62 e), Ga with 3 O has 20% (and gains 0.59 e)", "closest_of_those_metals": "Ga–Ga at 2.37 Å, against 2.79 in the perfect film"}, "from_the_chosen_site_Å": 3.36, "film's_change": {"furthest_move": "O by 1.18 Å", "move_over_0.5_Å": "3 O", "bonds_broken": "4 Ga–O", "bonds_made": "3 Ga–O"}, "atoms_within_3.5_Å_xyz": "H 0.00 0.00 0.00; O -0.93 -0.20 -0.22; O 1.65 -0.15 0.22; Ga -2.16 1.08 -0.17; O 0.59 2.62 0.15; Ga 2.18 -0.03 -1.60; O 0.68 0.68 -2.53; Ga 1.71 -1.62 1.44; Ga 2.20 1.61 0.92; O -1.35 0.64 2.61; O 0.39 -2.90 0.85; Ga 0.72 2.43 -1.71; Ga -1.52 -2.11 -1.81; Ga -0.96 -0.20 -3.11; O 0.63 -1.39 2.99; O 2.63 1.86 -1.15; Ga 0.30 0.35 3.40; O 1.83 1.11 2.72", "H's_wavenumbers_cm⁻¹": [3402, 1007, 728], "trapped_electrons'_Kohn–Sham_level_eV": {"r²SCAN": -1.09, "HSE06": -1.85, "DD-PBE0": -3.0, "HISS": -2.54, "HSE06, relaxed": -1.83}, "formation_energy_eV": {"r²SCAN": 1.01, "HSE06": 0.75, "DD-PBE0": 0.23, "HISS": 0.43, "HSE06, relaxed": 0.73}, "of_which_the_images'_correction_in_r²SCAN_eV": 0.08, "to_add_for_a_free_energy_eV": {"for its H, against 0.05 bar of H₂": {"100 °C": 0.43}}, "relaxed_at_+1,_in_r²SCAN_at_the_lower_cutoff": {"over_the_form_given_at_+1_eV": 0.15, "film's_furthest_atom_from_its_first_place_Å": 0.79}}], "level_(+1/−1)_from_the_conduction_edge_eV": {"r²SCAN": 0.22, "HSE06": 0.01, "DD-PBE0": -0.53, "HISS": -0.41, "HSE06, relaxed": -0.02}, "that_level_with_each_form_at_−1_eV": {"searched as H⁻ on metal": {"r²SCAN": 0.22, "HSE06": 0.01, "DD-PBE0": -0.53, "HISS": -0.41, "HSE06, relaxed": -0.02}, "searched as a hydroxyl beside two trapped electrons": {"r²SCAN": 0.47, "HSE06": 0.23, "DD-PBE0": -0.28, "HISS": -0.12, "HSE06, relaxed": 0.21}}, "stable_charge_at_the_conduction_edge,_before_any_hop": {"r²SCAN": "+1", "HSE06": "+1", "DD-PBE0": "−1", "HISS": "−1", "HSE06, relaxed": "−1"}, "those_methods_agree_on_it": false, "note_on_the_runs": "A run of rough relaxations has up to four, with the time of all and the steps of the longest.", "run_times": ["rough r²SCAN relaxations of a search, in our DFT code, 32 runs (180 to 181 atoms): 8 to 34 s each on one H200.", "relaxations with a learned potential, and not DFT, 2 runs (181 atoms): 7 to 8 s each on one shared H100.", "r²SCAN relaxation and single point, in our DFT code, 3 runs (180 to 181 atoms): 12 to 22 s each on one H200.", "single points in HSE06, DD-PBE0, HISS, with the search for lower states, in our DFT code, 3 runs (180 to 181 atoms): 41 to 45 s each on one H200.", "HSE06 relaxation and single point, in our DFT code, 3 runs (180 to 181 atoms): 20 to 21 s each on one H200.", "r²SCAN force constants by finite differences, in our DFT code, 2 runs (181 atoms): 13 to 18 s each on one H200.", "the molecule H₂ in each method, in our DFT code (2 atoms): 47 s on one H200.", "rough r²SCAN relaxations of a search, in our DFT code, 24 runs (180 to 181 atoms): 186 to 3,048 s each on 4 vCPUs (AMD EPYC, Intel Xeon).", "r²SCAN relaxation and single point, in our DFT code (181 atoms): 547 s on 8 vCPUs (Intel Xeon).", "single points in HSE06, DD-PBE0, HISS, with the search for lower states, in our DFT code (181 atoms): 48 s on one H100.", "HSE06 relaxation and single point, in our DFT code (181 atoms): 30 s on one H100.", "r²SCAN force constants by finite differences, in our DFT code (181 atoms): 1,167 s on 8 vCPUs (Intel Xeon).", "single points in r²SCAN, HSE06, DD-PBE0, HISS, with the search for lower states, in our DFT code (180 atoms): 126 s on one H200.", "single points in HSE06, with the search for lower states, in our DFT code (180 atoms): 99 s on one H200."]}